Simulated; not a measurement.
{"formula": "Sr2NiO3F", "space_group": "I4mm", "property": "magnetic ground state among collinear orders", "method": {"name": "r²SCAN+U (U = 2.4 eV on Ni)", "program": "dft", "known_error": "On oxides and halides with a U in our tests, it told rightly whether a magnet has a net moment or is an antiferromagnet in 158 of 184, missed measured ordered moments by 0.3 μB on average, and gave an order to 10 of 11 that really have none. Its competing phases and elements may have used any of our builds. Put on one zero, their energies agreed within 0.13 meV per atom in nine of ten, but about one magnetic run in fifty ended in another state."}, "notes": ["The moments are spins alone, and a site's is that within a sphere whose radius is about 0.4 of its atom's shortest bond.", "A label such as O2 counts that element's sites, in the structure's order.", "The polarisation is averaged over about 0.1 eV."], "caution": "Some of these results are doubtful; see the notes after them.", "values": {"magnetic_order": "ferromagnetic", "kind_of_order_is_decided_in_this_method": false, "net_moment_μB_per_formula_unit": 1.0, "magnetisation_T": 0.13, "site_moments_μB": {"Ni": 1.14, "O2": -0.12}, "spin_polarisation_at_fermi_level_percent": 100, "whole_band_gap_of_the_insulating_spin_eV": 2.07, "list_of_orders": [{"order": "parallel spins", "energy_meV_per_magnetic_atom": 0}, {"order": "spins opposed in none of the Ni–Ni pairs at 3.77 Å and all at 7.03 Å", "energy_meV_per_magnetic_atom": 0.5}, {"order": "spins opposed in 1/4 of the Ni–Ni pairs at 3.77 Å and 3/4 at 7.03 Å", "energy_meV_per_magnetic_atom": 43}, {"order": "spins opposed in half of the Ni–Ni pairs at 3.77 Å and half at 7.03 Å", "energy_meV_per_magnetic_atom": 63}, {"order": "spins opposed in all of the Ni–Ni pairs at 3.77 Å and half at 7.03 Å", "energy_meV_per_magnetic_atom": 135}]}, "structure": {"cell": {"a": 3.774, "c": 13.013}, "sites": [["Sr", "2a", 0, 0, 0], ["Sr", "2a", 0, 0, 0.2741], ["Ni", "2a", 0, 0, 0.6194], ["O", "2a", 0, 0, 0.4674], ["O", "4b", 0, 0.5, 0.1408], ["F", "2a", 0, 0, 0.8106]], "relaxed_in": "r²SCAN+U (U = 2.4 eV on Ni)", "starting_structure": "a calculated one from the Materials Project"}, "ground_state": {"method": "r²SCAN+U", "program": "dft", "energy_above_hull_meV_per_atom": 36}, "notes_on_the_results": {"notes": ["By their coarse meshes of k-points, the list's energies can be several meV off.", "The magnetic order is undecided, since the lowest states are too close to rank with confidence. One of them has opposed spins and no net moment, and the values are for another. The pairs that O bridges at over 140° are Ni–O–Ni at 3.77 Å (163°).", "This is the lowest state found from 14 collinear starts. The list's distances and energies, per Ni, are from rougher runs with fewer k-points, on the structure relaxed from parallel spins. With the full k-points, and relaxed only where that promised a gain, the best other state lies 0.4 meV per Ni higher. The list leaves out the state without moments, which lies at +756.", "The Ni ions lie on a symmetry axis and, by a rough count from the net moment, may have their d level partly filled. Uniform strains that split it led to no clearly lower state, but no run started from a Jahn–Teller distortion that alternates from ion to ion. So r²SCAN+U could have missed a gap that needs such a distortion, or an order of the orbitals or charges.", "The electrons with a U may settle in several states, and this is the lowest that a search found in this cell.", "It is a half-metal, with its gap in the minority spin.", "The crystal comes out as a metal with its U, which suits insulators: a U favours moments, and an order of charges or orbitals that would open a gap can be missed."]}}